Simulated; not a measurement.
{"molecule": "P(NH2)3", "what": "How triaminophosphine ionises, takes up an electron and breaks into ions, in the gas", "formula": "H6N3P", "ligands": {"NH2": "amido"}, "about": "Each species is calculated as one molecule in vacuum, in its lowest form found. Molecules are chosen to fill series, and some have never been made.", "series": ["The ions of M(NH2)3, in the gas", "The ions of PX3, in the gas", "The ions of PH₃₋ₙ(NH2)ₙ, in the gas", "The ions of P(NH2)ₙ, in the gas", "Ions by the loss of NH2 from M(NH2)3, in the gas", "Ions by the loss of X from PX3, in the gas", "Ions by the loss of NH2 from P(NH2)ₙ, in the gas"], "method": {"program": "PySCF 2.15.1, with density fitting. Our own code converges most of its orbitals, by direct minimisation, moves the atoms, and does some of its sums in a faster order.", "structures": "Relaxed in ωB97X-D3(BJ) and def2-TZVP (def2-SVP on C and H past 12 atoms), with core potentials beyond Kr, and with diffuse s and p functions for an anion. Differences of its forces gave the harmonic vibrations. Hirshfeld's charges and spins rest on spherical, spin-restricted Hartree–Fock atoms in their ground configurations, with fractional fillings.", "search": "A neutral's shapes, conformers and spins were searched with the learned potential OrbMol-v2, and then with DFT. Each ion was relaxed in its likely spins, first in def2-SVP, from the neutral's structure, from forms that the potential proposed and, with up to 8 atoms, from stretched and bent ones. It's the lowest form that any start reached, even if its bonds changed. Other isomers weren't searched for, and may lie lower.", "energies": "Differences of single points on those structures, with all electrons and scalar relativity (X2C), in x2c-TZVPPall with diffuse s, p and d functions (on H, x2c-TZVPall with a diffuse s). Each electronic state is the lowest found in ωB97X-D3(BJ), and the other methods start from it. Open shells are unrestricted, and so is a singlet where that was found to lower it. The main method is ωB97M-V, whose VV10 term is added after convergence, and B2GP-PLYP is a double hybrid. Each species has the spin that is lowest in ωB97M-V, unless all three other functionals put another lower. PBE0, and r²SCAN more so, tend to spread a hole or an extra electron too widely, which makes such ions too stable. An anion counts only if it holds its electron, in ωB97M-V and at its own structure, since the energy of one that doesn't depends on the basis.", "CCSD(T)": "On BHandHLYP's determinant of the same state, in x2c-QZVPPall with diffuse s to f functions (on H, x2c-TZVPPall with diffuse s and p). The empty orbitals are cut to the natural ones with fillings over about 10⁻⁴, and MP2 adds the rest. The valence is correlated, with the outer core of groups 1 to 12 and the filled d shell of groups 13 and 14. It isn't extrapolated to a complete basis.", "shared_terms": "Every method's value includes the same spin–orbit shift, from two-component X2C with Boettger's screening, in a split-valence basis, with 30% exact and 70% non-collinear Slater exchange, whose spin part is scaled where a transition metal's spin would otherwise change. In tests that scaling itself lowered a state by up to 0.14 eV (2% of an ionisation energy), and which states had it isn't recorded. The shift can also miss much of a degenerate level's lowering, which matters most in small radicals of heavy metals. Adiabatic values and thresholds are for 0 K, with the same unscaled zero-point energies. Vertical ones have none. An affinity is positive where the anion lies below the neutral.", "neutrals_whose_search_was_refined_in_PBE0-D3(BJ)_in_dft": ["P(NH2)3", "P(NH2)2", "NH2"]}, "checks_against_measurements": ["On 58 measured vertical ionisation energies of main-group molecules (all closed-shell, and mostly halides, hydrides and organics), ωB97M-V is off by a mean of 0.14 eV (1.3%), which passes the limit of 3% that was set beforehand, as do its trends. It had no case like this one, so this counts as unchecked.", "On 34 measured adiabatic ionisation energies of main-group molecules (mostly small hydrides, halides and alkyls, and none of Ga, In, Sn or Zn), ωB97M-V is off by a mean of 0.16 eV (1.6%), which passes the limit of 3% that was set beforehand, as do its trends. It had no case like this one, so this counts as unchecked.", "On 16 measured thresholds of dissociative ionisation (of halomethanes, three hydrides and three carbonyls), ωB97M-V is off by a mean of 0.25 eV (2.1%), which passes the limit of 3% that was set beforehand, as do its trends. It had no case like this one, so this counts as unchecked.", "Vertical affinities and the other thresholds have no check of their own."], "check_of_the_search": "120 of these molecules, of up to 25 atoms, were drawn at random and calculated again from other starts, with twice the search. Of 63 main-group ones, 59 kept their ionisation energies and adiabatic affinity within 0.05 eV (about 0.5% of an ionisation energy), and in 1 a value changed by over 0.2 eV or only one search found the ion. Of 57 with a transition metal, 54 kept their ionisation energies and adiabatic affinity within 0.05 eV (about 0.5% of an ionisation energy), and in none a value changed by over 0.2 eV or only one search found the ion.", "check_in_a_second_code": "Psi4 1.11 repeated ωB97M-V's single points for 56 small molecules drawn at random, from its own first guess and with no search for the electronic state. Of 99 adiabatic ionisation energies and affinities, 88 agree within 0.02 eV (about 0.2% of an ionisation energy, or 1% of an affinity), and 9 differ by over 0.1 eV. In 8 of those Psi4's total energies are the higher, as they would be if it stopped in a higher state. The median difference is 0.3 meV. ", "ionisation": {"vertical_ionisation_energy": {"eV": {"ωB97M-V": 8.44, "PBE0-D3(BJ)": 8.25, "r²SCAN-D4": 8.12, "B2GP-PLYP-D3(BJ)": 8.38, "CCSD(T)": 8.51}, "agreement": "They agree on its sign, and span 0.39 eV (5% of ωB97M-V's).", "of_which_eV": {"spin–orbit": 0.0}}, "adiabatic_ionisation_energy": {"eV": {"ωB97M-V": 7.53, "PBE0-D3(BJ)": 7.32, "r²SCAN-D4": 7.22, "B2GP-PLYP-D3(BJ)": 7.43, "CCSD(T)": 7.6}, "agreement": "They agree on its sign, and span 0.38 eV (5% of ωB97M-V's).", "of_which_eV": {"zero-point": -0.01, "spin–orbit": 0.0}}, "the_ion's_relaxation_from_the_neutral's_structure_in_ωB97M-V_eV": -0.9, "the_orbital_that_is_emptied_in_ωB97M-V": {"percent_on": {"N 2p": 38, "P 3p": 36, "P 3s": 15, "H 1s": 5}, "rms_radius_Å": 1.7, "without_that_electron_it_is_a": "doublet"}}, "attachment": {"notes": ["At the neutral's structure, P(NH2)3⁻ isn't bound in these calculations, so no vertical affinity is given.", "No form of P(NH2)3⁻ was found that holds its electron and lies less than 1 eV above P(NH2)3, in ωB97X-D3(BJ) and without zero-point energy."]}, "breaking": {"a_threshold_is": "The least energy that an electron has to bring, for two parts at rest in their lowest forms. An ion can appear later than that, since no barrier or rate of breaking is calculated, and attachment happens only at the molecule's resonances, which aren't calculated either. A negative threshold means that the step gives out energy. To break a bond into neutrals or an ion pair, an electron usually has to excite the molecule first, which can take several eV more than the energy given. Only the breaks that are listed were calculated, and another, such as one within a ligand or the loss of H2 or HX, may need less.", "breaks": [{"parts": [{"species": "P(NH2)2", "name": "diamidophosphorus", "spins": {"P(NH2)2": "doublet", "P(NH2)2⁺": "singlet", "P(NH2)2⁻": "singlet"}, "in_ωB97M-V_eV": {"adiabatic ionisation energy": 5.92, "adiabatic electron affinity": 0.32}}, {"species": "NH2", "name": "amino radical", "spins": {"NH2": "doublet", "NH2⁺": "triplet", "NH2⁻": "singlet"}, "in_ωB97M-V_eV": {"adiabatic ionisation energy": 11.11, "adiabatic electron affinity": 0.67}}], "thresholds": [{"bond dissociation energy at 0 K": "P(NH2)3 → P(NH2)2 + NH2", "eV": {"ωB97M-V": 3.54, "PBE0-D3(BJ)": 3.38, "r²SCAN-D4": 3.25, "B2GP-PLYP-D3(BJ)": 3.43, "CCSD(T)": 3.51}, "agreement": "They agree on its sign, and span 0.29 eV (8% of ωB97M-V's).", "of_which_eV": {"zero-point": -0.25, "spin–orbit": 0.0}}, {"dissociative ionisation": "e⁻ + P(NH2)3 → P(NH2)2⁺ + NH2 + 2 e⁻", "eV": {"ωB97M-V": 9.46, "PBE0-D3(BJ)": 9.49, "r²SCAN-D4": 9.37, "B2GP-PLYP-D3(BJ)": 9.43, "CCSD(T)": 9.53}, "agreement": "They agree on its sign, and span 0.16 eV (2% of ωB97M-V's).", "of_which_eV": {"zero-point": -0.19, "spin–orbit": 0.0}, "dissociation_energy_of_P(NH2)3⁺_into_these_in_ωB97M-V_eV": 1.93}, {"dissociative ionisation": "e⁻ + P(NH2)3 → P(NH2)2 + NH2⁺ + 2 e⁻", "eV": {"ωB97M-V": 14.65, "PBE0-D3(BJ)": 14.47, "r²SCAN-D4": 14.33, "B2GP-PLYP-D3(BJ)": 14.51, "CCSD(T)": 14.63}, "agreement": "They agree on its sign, and span 0.32 eV (2% of ωB97M-V's).", "of_which_eV": {"zero-point": -0.31, "spin–orbit": 0.0}, "dissociation_energy_of_P(NH2)3⁺_into_these_in_ωB97M-V_eV": 7.12}, {"dissociative attachment": "e⁻ + P(NH2)3 → P(NH2)2⁻ + NH2", "eV": {"ωB97M-V": 3.22, "PBE0-D3(BJ)": 3.18, "r²SCAN-D4": 3.08, "B2GP-PLYP-D3(BJ)": 3.19, "CCSD(T)": 3.15}, "agreement": "They agree on its sign, and span 0.14 eV (4% of ωB97M-V's).", "of_which_eV": {"zero-point": -0.28, "spin–orbit": 0.0}}, {"dissociative attachment": "e⁻ + P(NH2)3 → P(NH2)2 + NH2⁻", "eV": {"ωB97M-V": 2.87, "PBE0-D3(BJ)": 2.84, "r²SCAN-D4": 2.72, "B2GP-PLYP-D3(BJ)": 2.78, "CCSD(T)": 2.79}, "agreement": "They agree on its sign, and span 0.15 eV (5% of ωB97M-V's).", "of_which_eV": {"zero-point": -0.26, "spin–orbit": 0.0}}, {"ion pair": "e⁻ + P(NH2)3 → P(NH2)2⁺ + NH2⁻ + e⁻", "eV": {"ωB97M-V": 8.79, "PBE0-D3(BJ)": 8.95, "r²SCAN-D4": 8.84, "B2GP-PLYP-D3(BJ)": 8.78, "CCSD(T)": 8.81}, "agreement": "They agree on its sign, and span 0.17 eV (2% of ωB97M-V's).", "of_which_eV": {"zero-point": -0.2, "spin–orbit": 0.0}}]}], "notes": ["In ωB97M-V the lowest dissociative ionisation here is e⁻ + P(NH2)3 → P(NH2)2⁺ + NH2 + 2 e⁻, at 9.46 eV. It's the lowest in the other methods too.", "In ωB97M-V the lowest dissociative attachment here is e⁻ + P(NH2)3 → P(NH2)2 + NH2⁻, at 2.87 eV. It's the lowest in the other methods too."]}, "structures": [{"species": "P(NH2)3", "spin": "singlet", "in_ωB97X-D3(BJ)": {"parts": [{"part": "P", "count": 1, "Hirshfeld_charge_e": 0.18}, {"part": "NH2", "count": 2, "distances_Å": {"P–N": 1.695}, "Hirshfeld_charge_e": -0.06}, {"part": "NH2", "count": 1, "distances_Å": {"P–N": 1.728}, "Hirshfeld_charge_e": -0.06}], "angles_degrees": {"N–P–N": [94, 111]}, "zero_point_energy_eV": 2.212, "atoms_Å": "P 0.000 0.000 0.000; N 0.865 0.607 -1.326; H 0.361 0.675 -2.196; H 1.832 0.335 -1.444; N 0.264 -1.664 0.192; H 1.209 -2.018 0.129; H -0.419 -2.276 -0.224; N 1.204 0.453 1.153; H 0.975 0.116 2.080; H 1.330 1.457 1.185"}}, {"species": "P(NH2)3⁺", "spin": "doublet", "⟨S²⟩_in_ωB97M-V": 0.75, "starts_relaxed": {"by the learned potential": 28, "by DFT": 2}, "in_ωB97X-D3(BJ)": {"parts": [{"part": "P", "count": 1, "Hirshfeld_charge_e": 0.51, "Hirshfeld_spin": 0.53}, {"part": "NH2", "count": 3, "distances_Å": {"P–N": 1.633}, "Hirshfeld_charge_e": 0.17, "Hirshfeld_spin": 0.16}], "angles_degrees": {"N–P–N": [109]}, "zero_point_energy_eV": 2.201, "atoms_Å": "P 0.000 0.000 0.000; N -0.335 0.508 -1.515; H -0.479 -0.172 -2.250; H -0.772 1.407 -1.669; N 1.435 0.626 0.460; H 1.656 0.739 1.440; H 1.944 1.233 -0.170; N 0.106 -1.630 -0.004; H 0.964 -2.075 0.293; H -0.727 -2.196 0.089"}}], "run_times": ["ωB97X-D3(BJ) relaxations of a neutral species, with its vibrations, and its single points in four functionals and with spin–orbit coupling, and its ions at that structure, its Hartree–Fock orbitals and its dipole in small fields, in PySCF, 3 runs (3 to 10 atoms): 36 to 389 s each on 4 vCPUs (AMD EPYC).", "CCSD(T) in a quadruple-zeta basis, in PySCF, 2 runs (10 atoms): 289 to 325 s each on 8 vCPUs (AMD EPYC).", "search over the ions' shapes, conformers and spins, with the learned potential OrbMol-v2, 3 runs (3 to 10 atoms): 16 to 57 s each on 4 vCPUs (AMD EPYC).", "ωB97X-D3(BJ) relaxations of a cation, with its vibrations, and its single points in four functionals and with spin–orbit coupling, in PySCF, 3 runs (3 to 10 atoms): 22 to 500 s each on 4 vCPUs (AMD EPYC).", "ωB97X-D3(BJ) relaxations of an anion, in PySCF (10 atoms): 137 s on 4 vCPUs (AMD EPYC).", "CCSD(T) in a quadruple-zeta basis, in PySCF, 6 runs (3 to 7 atoms): 9 to 105 s each on 4 vCPUs (AMD EPYC).", "ωB97X-D3(BJ) relaxations of an anion, with its vibrations, and its single points in four functionals and with spin–orbit coupling, in PySCF, 2 runs (3 to 7 atoms): 26 to 219 s each on 4 vCPUs (AMD EPYC)."]}